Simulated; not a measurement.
{"formula": "UOCl", "space_group": "R-3m", "property": "magnetic ordering temperature, exchange couplings and magnons", "method": {"name": "r²SCAN linear response, with a classical Monte Carlo", "program": "The DFT code and UppASD 6.0.2", "known_error": "Our tests had too few crystals with such spins to give its error, but a weak ferromagnet's temperature can be over ten times too high."}, "notes": ["These values belong to the calculated collinear order, which may well not be the real one, and another order would have others.", "The spins are turned slightly, with all the electrons free to relax, and the energy is mapped on E = −Σ J e·e over pairs of unit vectors, so a positive J favours parallel spins.", "The response is on a k-mesh of 432 points, with 72 empty bands and a smearing of 0.05 eV.", "The Curie–Weiss temperature is much rougher than an ordering temperature, and can have the wrong sign where couplings compete.", "The remaining notes are on the crystal's structure and ground state.", "A partly filled 5f shell has several states in r²SCAN, and a calculation can end in one that is up to 0.1 eV per atom above the lowest, with another gap and another ranking of the magnetic orders.", "The ground state's moments on uranium are the spins alone, without the orbital moments that spin–orbit coupling brings. The real moments on uranium, and their order, may be quite different, or they may vanish.", "The ground state's two gaps alone don't show whether spin–orbit coupling has inverted the bands.", "r²SCAN+rVV10 can give a metal moments that are too large, or that the real one lacks, and can choose the wrong order."], "caution": "Some of these results are doubtful; see the notes after them.", "structure": {"cell": {"a": 3.872, "c": 28.908}, "sites": [["U", "6c", 0, 0, 0.2188], ["O", "6c", 0, 0, 0.1343], ["Cl", "6c", 0, 0, 0.3834]], "relaxed_in": "r²SCAN+rVV10", "starting_structure": "a calculated one from the Alexandria database"}, "values": {"neel_temperature_K": null}, "ground_state": {"method": "r²SCAN+rVV10", "program": "dft", "energy_above_hull_meV_per_atom": 58, "magnetic_order": "antiferromagnetic"}, "notes_on_the_results": {"notes": ["Because of the f moments of U, none of the figures below is given as a value.", "An oxide or a halide without a gap is often a false metal, whose couplings can be far from the real crystal's.", "In this calculation it is a metal. Its spins are U 3.05 μB, with what they induce around them. Spin–orbit coupling is left out, and the functional describes the f moments of U badly, so what follows may be far from the truth.", "The chief couplings in meV, each with the first atom's number of such neighbours and how their spins lie: U–U +2.2 (3 at 3.75 Å, opposed), +16.6 (3 at 3.87 Å, parallel), +9.5 (3 at 3.87 Å, parallel), +1.9 (3 at 5.39 Å, opposed), +0.7 (6 at 6.64 Å, opposed), +0.7 (6 at 6.71 Å, parallel), −0.03 (3 at 6.99 Å, opposed).", "All of one atom's couplings add up to: U +63.1 meV. In such a sum each counts as positive where it favours this order. The model fades them out between 7 and 14 Å, and each sum is of the faded ones, though the chief couplings are given whole. Pairs that the crystal's symmetry relates have different couplings in this order, which no Heisenberg model on a rigid lattice would give. The couplings are therefore averaged, and then add up to: U +63.1 meV. In the model, parallel spins lie 17 meV per spin below this order, with the structure held.", "Cooled in UppASD, the model ends in a spiral or canted state, 17 meV per spin below this order. That gain is 35.6% of the cooled state's energy. In that state the U–U pairs at 3.75 Å that are opposed in this order have a mean cosine of +1.00, and the U–U pairs at 5.39 Å that are opposed in this order have a mean cosine of +1.00. That is for the averaged couplings. With those that were calculated, a small turn lowers this order's energy markedly, so a canted state or another order may lie lower.", "In a classical Monte Carlo (UppASD) the cooled state orders at 243 K, against 379 K in mean field. That state isn't the collinear order that was calculated. Couplings from small turns may not hold so far from the calculated order, so they suggest only that turning some spins would lower it. In one direction its order has next to no stiffness, since its layers or chains are hardly coupled or since couplings cancel, and a lone layer or chain of such spins never quite orders. So the Monte Carlo's figure is only an estimate: the temperature at which the order spreads across the finite sample that was simulated, or across one of its layers. Whether and where the real crystal orders would depend on its anisotropy and on quantum fluctuations, which are left out. The Curie–Weiss temperature is +378 K. In a ferrimagnet the Curie–Weiss temperature describes only the susceptibility far above the transition, and says little about the transition itself.", "The remaining notes are on the crystal's structure and ground state.", "The crystal lies 58 meV per atom above another structure of this formula, one built by analogy with a form of PuOCl, in space group P4/nmm.", "r²SCAN puts the filled 5f levels of uranium too high and the empty ones too low, which can close a gap. Such salts are usually insulators, so the real crystal may well have a gap."]}, "run_times": {"this_property": ["r²SCAN single point (6 atoms, 121 k-points, spin-polarised, light settings): 14 s on 4 vCPUs (Intel Xeon).", "r²SCAN single point with exchange couplings (6 atoms, 432 k-points, spin-polarised): 6.2 min on 16 vCPUs (Intel Xeon).", "UppASD, classical Heisenberg Monte Carlo temperature scan with the model's ground state (2 spins and 199 couplings per cell, supercells of some thousands of spins): 66 s on 16 vCPUs (AMD EPYC).", "Together these used 1.9 vCPU-hours."]}}